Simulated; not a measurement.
{"material": "amorphous Si₉₄Zr₆ oxynitride with 28% N", "nominal_atomic_percent": {"N": 17.83, "O": 45.86, "Si": 34.13, "Zr": 2.18}, "how_its_cells_were_made": "The learned potential PET-MAD-S 1.6 cooled 6 melts of about 101 atoms (starting temperature 3700 to 4300 K) at 82 to 95 K/ps, with its pressure corrected to DFT's, to 45% of their starting temperature, and then to 300 K in a few ps. VASP, in r²SCAN+rVV10 without spin, then relaxed each glass's atoms and volume at 0 K. Springs kept the hot anions from pairing. So fast a quench leaves more disorder than a real glass has, and the composition may really crystallise or unmix.", "cell": "Number 5 of 6. One cell's values scatter about the glass's.", "atoms_in_the_cell": {"N": 18, "O": 45, "Si": 34, "Zr": 2}, "structure": {"method": "A learned potential's quench, last relaxed in r²SCAN+rVV10 by our DFT code.", "cubic_cell_side_angstrom": 11.045, "positions_angstrom": {"N": [[9.76, 5.1, 4.37], [6.63, 0.4, 1.41], [0.93, 10.86, 1.7], [3.8, 2.19, 7.8], [5.61, 0.51, 6.78], [3.06, 5.12, 3.18], [6.06, 2.98, 8.47], [9.24, 7.53, 3.02], [8.74, 7.13, 11.02], [0.79, 6.04, 2.76], [7.53, 4.75, 5.46], [4.38, 9.19, 5.52], [3.21, 4.77, 7.49], [5.25, 0.25, 3.87], [0.75, 3.93, 8.72], [1.37, 9.49, 4.63], [5.44, 0.43, 9.63], [2.71, 6.78, 0.95]], "O": [[4.83, 7.76, 10.92], [8.47, 5.29, 1.84], [10.13, 9.98, 2.98], [3.56, 0.69, 1.75], [5.38, 9.27, 2.07], [1.9, 4.18, 1.01], [0.08, 7.2, 5.04], [8.93, 3.02, 8.86], [1.66, 6.55, 8.02], [2.61, 8.12, 9.5], [8.87, 8.64, 8.71], [9.65, 5.43, 9.32], [11.04, 7.63, 9.71], [1.23, 2.89, 5.63], [7.55, 2.12, 10.82], [6.73, 8.44, 6.96], [6.78, 9.37, 10.91], [9.31, 0.84, 1.4], [8.85, 6.85, 6.61], [5.84, 4.88, 3.53], [2.8, 1.39, 4.17], [4.55, 4.69, 1.06], [0.9, 9.85, 9.32], [9.84, 9.56, 0.17], [6.81, 7.27, 1.68], [3.02, 5.13, 9.95], [0.96, 1.02, 8.09], [7.55, 9.77, 3.57], [0.94, 3.09, 3.09], [3.0, 9.47, 0.67], [7.36, 4.62, 10.33], [5.05, 4.09, 6.0], [7.82, 2.54, 2.54], [4.59, 2.79, 2.89], [0.28, 0.85, 4.2], [10.8, 0.8, 10.46], [0.67, 8.66, 7.18], [9.89, 4.42, 6.92], [2.3, 0.67, 10.48], [7.33, 6.58, 8.72], [4.37, 7.28, 7.55], [5.54, 6.7, 5.35], [9.66, 9.23, 5.31], [2.64, 7.19, 5.68], [3.06, 7.99, 3.3]], "Si": [[4.65, 3.65, 7.54], [2.87, 8.58, 4.81], [1.97, 5.06, 8.74], [10.46, 10.97, 0.74], [7.88, 1.57, 1.28], [1.0, 0.35, 9.53], [10.5, 6.45, 3.74], [1.53, 4.48, 2.57], [1.12, 8.33, 8.78], [1.31, 2.07, 4.28], [5.08, 10.78, 5.51], [0.56, 10.52, 3.38], [3.23, 8.06, 10.98], [9.04, 9.09, 3.77], [7.98, 7.68, 7.72], [10.09, 4.13, 8.49], [2.45, 10.97, 0.87], [6.27, 10.44, 2.76], [5.95, 8.35, 0.85], [5.27, 1.32, 8.23], [3.06, 6.45, 7.06], [4.52, 4.37, 2.66], [9.64, 8.33, 10.17], [2.43, 6.69, 2.62], [4.07, 1.29, 3.15], [9.03, 5.35, 5.92], [0.14, 8.69, 5.66], [6.25, 10.91, 10.85], [5.96, 5.15, 5.21], [5.3, 7.95, 6.39], [8.23, 5.91, 9.92], [8.39, 6.89, 1.63], [7.43, 3.18, 9.55], [3.09, 5.17, 0.48]], "Zr": [[8.08, 4.26, 3.44], [1.85, 2.59, 7.44]]}}, "density": {"method": "The volume that VASP's r²SCAN+rVV10 gave after the learned potential's quench.", "known_error": "It was 4% from the measured density (root mean square) in 45 oxide glasses and dense films.", "g_per_cm3": 2.6}, "thermal_conductivity": {"method": "Calculated by the harmonic theory of Allen and Feldman, in r²SCAN+rVV10 without spin, by our plane-wave PAW DFT code. That relaxed the cell's atoms again at its volume, to 0.003 eV/Å, and found its force constants by perturbation theory, at 500 eV and Γ. They were interpolated to 4×4×4 wavevectors, with the long-ranged forces of the Born charges. A mode's diffusivity sums its couplings to the others by the heat flux, and we gave that sum's delta function a Gaussian's standard deviation of 1.6 meV, which is four spacings of the lower half of the modes. The modes have Bose–Einstein statistics, and the structure is frozen at every temperature. Anharmonicity, the long free paths of sound waves, any electrons' heat and a film's interfaces are left out.", "known_error": "It usually reads low, and it failed its check on films. For about 55 bulk oxide glasses at room temperature, it gave a median 0.8 of the measured value, and 0.65 to 1.1 for eight in ten. About a quarter of those were measured as diffusivities, which we multiplied by our own heat capacities. For 19 oxide and nitride films the median was 0.8 too, but that range was 0.5 to 1.6, and it predicted the changes between one laboratory's films no better than assuming none. In–Zn and In–Ga–Zn oxides read 0.45 to 0.75, and no oxide of Hf or Zr could be checked. Other temperatures are nearly unchecked, and the cold values can be much lower still, as Si₃N₄'s was at 100 K.", "at_300_k_w_per_m_k": 0.864, "along_x_y_and_z_at_300_k_w_per_m_k": [0.828, 0.848, 0.915], "by_temperature_w_per_m_k": {"100 K": 0.395, "150 K": 0.567, "200 K": 0.694, "250 K": 0.79, "300 K": 0.864, "400 K": 0.967, "500 K": 1.03, "600 K": 1.08}}, "dielectric_response": {"method": "Perturbation theory in r²SCAN+rVV10 by our DFT code, on a shifted 2×2×2 mesh, with the ions' part from the harmonic modes at Γ. One soft mode can dominate that part in a cell.", "known_error": "These weren't themselves checked against measurements. In 356 oxide cells both constants were a median 2% above those of a method in VASP, whose static constant erred by about 25% against measured oxides. That one was 1.6 to 1.8 times too high for five of nine films with much La or Zr, and only 0.4 to 0.6 of the four highest measured constants, those of Nb₂O₅, SrTa₂O₆, LaLuO₃ and a bismuth borate.", "electronic_dielectric_constant": 2.75, "static_dielectric_constant": 5.29, "mean_born_charges_e": {"N": -2.1, "O": -1.78, "Si": 3.23, "Zr": 3.93}}, "run_times": ["r²SCAN+rVV10 relaxation, perturbation theory with a field and Allen–Feldman sums in our DFT code (99 atoms): 376 s on 16 vCPUs (AMD EPYC)."]}